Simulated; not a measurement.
{"formula": "ScNiPt4Ga2", "space_group": "P4/mmm", "property": "electric field gradients and quadrupole couplings", "method": {"name": "r²SCAN", "program": "our DFT code", "known_error": "These runs use our DFT code's usual PAW data, as the ground state did."}, "notes": ["The gradients are for atoms at rest. Vzz is the tensor's principal value of largest size. A coupling is the size of eQVzz/h, for the isotope's tabulated quadrupole moment Q (Stone, IAEA, INDC(NDS)-0833, 2021). A site's number counts its element's sites in the structure's order.", "Spin–orbit coupling is left out, which can move the gradients at and beside Pt. In our tests it moved some heavy elements' by next to nothing, and Bi's in Bi₂Se₃ by over half.", "We haven't compared a gradient at Pt with measurement, so the known error doesn't cover it.", "The gradients are those of the magnetic state, whose order, uneven filling of the orbitals or slight distortion can give a site a gradient or an asymmetry that the structure's symmetry forbids. Where it makes a site's atoms differ, the largest is given. An NQR line leaves out the hyperfine field of that order, which would split it."], "caution": "Some of these results are doubtful; see the notes after them.", "structure": {"cell": {"a": 4.019, "c": 7.279}, "sites": [["Sc", "1a", 0, 0, 0], ["Ni", "1d", 0.5, 0.5, 0.5], ["Pt", "4i", 0, 0.5, 0.2591], ["Ga", "1b", 0, 0, 0.5], ["Ga", "1c", 0.5, 0.5, 0]], "relaxed_in": "r²SCAN", "starting_structure": "a calculated one from the Open Quantum Materials Database"}, "values": {"sites": {"Sc": {"Vzz_1e21_V_per_m2": -2.2, "asymmetry": 0.0, "isotope": "45Sc", "quadrupole_coupling_size_MHz": 11.7, "highest_NQR_line_MHz": 2.51}, "Ni": {"Vzz_1e21_V_per_m2": -3.34, "asymmetry": 0.0, "isotope": "61Ni", "quadrupole_coupling_size_MHz": 13.1, "highest_NQR_line_MHz": 6.55}, "Pt": {"Vzz_1e21_V_per_m2": 11.5, "asymmetry": 0.2, "Vzz_axis": "along c"}, "Ga1": {"Vzz_1e21_V_per_m2": -0.83, "asymmetry": 0.0, "isotope": "69Ga", "quadrupole_coupling_size_MHz": 3.41, "highest_NQR_line_MHz": 1.71}, "Ga2": {"Vzz_1e21_V_per_m2": 1.11, "asymmetry": 0.0, "isotope": "69Ga", "quadrupole_coupling_size_MHz": 4.6, "highest_NQR_line_MHz": 2.3}}}, "ground_state": {"method": "r²SCAN", "program": "our DFT code", "energy_above_hull_meV_per_atom": 82, "magnetic_order": "ferromagnetic", "kind_of_order_is_decided_in_this_method": false}, "notes_on_the_results": {"notes": ["By Löwdin's projections in our DFT code, Pt's d orbitals hold 9.00 electrons, and dxy + dx²−y² − (dxz + dyz)/2 − dz² is −0.02, with z along the axis of Vzz. These counts move charge from anions to cations, so they compare only between sites with like neighbours, and to about 0.03 electron. A positive imbalance makes Vzz more positive, but uneven p orbitals, which aren't counted, often outweigh it.", "The gradient at Pt is what is left of large parts that cancel.", "The gradient at Ni is less sure than the known error says. In our repeats of gradients over 0.3 × 10²¹ V/m² that passed our other checks, our DFT code's and VASP's sizes differed by over a quarter at 17 of 48 sites of Ni, against 4% of the sites of most other elements.", "At Sc, Ni, Ga1 and Ga2, a coarser mesh of k-points may change the gradient by up to a quarter, or by 0.04 × 10²¹ V/m² where it is small.", "The remaining notes are on the crystal's structure and ground state.", "The magnetic order is undecided, since the lowest states are too close to rank with confidence. DFT often gives a metal weak moments that the real one lacks, so this one's may not be real.", "Spin–orbit coupling takes the ground state's largest spin moment from 0.17 to 0.09 μB."]}, "run_times": {"this_property": ["Our DFT code, r²SCAN single point with electric field gradients (8 atoms, 3,200 k-points, spin-polarised): 90 s on 16 vCPUs (Intel Xeon).", "Our DFT code, r²SCAN single point with electric field gradients on a coarser k-mesh as a check (8 atoms, 1,452 k-points, spin-polarised): 3.6 min on 4 vCPUs (Intel Xeon).", "Our DFT code, r²SCAN single point (8 atoms, 800 k-points, spin-polarised): 2.4 min on 4 vCPUs (Intel Xeon).", "Together these used 48 vCPU-minutes."]}}